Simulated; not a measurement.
{"fragment": "BH2Cl", "formula": "BH2Cl", "face": "Cu(111)", "about": "Part of a network of reactions for the thermal atomic layer deposition of Cu on itself. The slab was cut from the crystal at rev-vdW-DF2's lattice (a = 3.608 Å), and is 6.2 Å thick, with its lowest 50% of atoms held. In rev-vdW-DF2's tests of this slab with Cl, CO and an adatom, a finer k-mesh than the energies' moved an energy of adsorption by up to 0.02 eV (1.4%), a wider cell (where the site was the same) by 0.03 eV (2.2%), and more held layers by 0.04 eV (3.0%), where the percentages are of those energies' mean size.", "method": "Plane-wave PAW DFT. rev-vdW-DF2 made the structures and vibrations, from starts that learned potentials proposed, and r²SCAN+rVV10, optB88-vdW and RPBE are single points on those structures. optB88-vdW is close kin to rev-vdW-DF2, so their agreement shows little, and RPBE has no dispersion, so it binds large fragments too weakly. A star marks what is adsorbed. Each fragment is alone in its cell on a clean face, where a film that grows is crowded and rough. Energies are electronic, with no zero-point energy unless they say so. The slab is Cu64, with its lowest 32 atoms held, in a cell of 0.90 nm² by 22.5 Å, with a dipole correction. Its k-mesh is 2×2 shifted for structures and 4×4 shifted for energies, which are extrapolated from a Gaussian smearing of 0.2 eV. Each energy had a search for lower electronic states. rev-vdW-DF2's also tested for a magnet, and the other methods have spin only where it found one. Free molecules and solids were relaxed in rev-vdW-DF2 too, in cells and meshes of their own, and each method has one cutoff for them and the slab. Atoms count as bonded within 1.22 times the sum of their covalent radii plus 0.1 Å, and hollows of different stacking aren't told apart. Wavenumbers are with the slab held still, so by the reduced mass the stretch of a bond to one of its atoms is too low, by up to about half where that atom is much the lighter.", "search": "The learned potential PET-MAD relaxed 40 starts, which were made by docking it at random sites. It then tried 16 changes to the lowest. Another learned potential relaxed 96 more starts. DFT relaxed 2 of the proposed structures.", "known_errors": ["Against 9 binding energies of H, O and small molecules on Ru, Rh and Ir, derived from measurements, the mean absolute error was 0.33 eV (29% of the mean size) in rev-vdW-DF2, 0.49 (43%) in r²SCAN+rVV10, 0.33 (29%) in optB88-vdW and 0.29 (25%) in RPBE. In rev-vdW-DF2, all of them were too strong. RPBE's error is mostly that of NH₃ and two alkanes, which it binds too weakly or not at all. In rev-vdW-DF2, 7 differences between them of over 0.2 eV (0.61 on average) were 25% off, and 100% had the right sign. So rev-vdW-DF2 missed our pass mark (0.2 eV and 25%, with differences under 50% off and 85% right in sign). Trends between faces are barely tested. No measured case had a halogen, a precursor or a large ligand, or was on Mo or a compound.", "A random 75 early fragments were searched again, about three times as hard and from another seed. In rev-vdW-DF2 that found a state over 0.1 eV lower (3% of a mean formation energy) in 6 of them, by at most 0.8 eV. The larger ones among them had had about 50 to 65 starts on PET-MAD, where later ones have 112."], "adsorption_energy_eV": {"reaction": "BH2Cl(g) → BH2Cl*", "rev-vdW-DF2": -1.01, "r²SCAN+rVV10": -1.39, "optB88-vdW": -0.91, "RPBE": -0.25, "range": "1.14 eV, 128% of their mean size (0.48 eV without RPBE)", "signs": "agree"}, "formation_energy_eV": {"reaction": "BH3(g) + HCl(g) → BH2Cl* + H2(g)", "rev-vdW-DF2": -1.96, "r²SCAN+rVV10": -2.33, "optB88-vdW": -1.87, "RPBE": -1.13, "range": "1.20 eV, 66% of their mean size (0.46 eV without RPBE)", "signs": "agree"}, "desorption": {"about": "Whole, by detailed balance with an ideal gas, assuming that every collision sticks with no barrier, on 15 sites a nm². It may react sooner. The adsorbate's atoms vibrate harmonically on a rigid slab, with imaginary modes and those under 50 cm⁻¹ raised to that, which understates the entropy of what is loosely bound.", "°C": [200, 300, 400], "rev-vdW-DF2_zero_point_change_on_adsorbing_eV": 0.02, "free_energy_of_adsorption_at_10_Pa_eV": {"rev-vdW-DF2": [0.21, 0.46, 0.7], "r²SCAN+rVV10": [-0.17, 0.08, 0.32], "optB88-vdW": [0.31, 0.55, 0.8]}, "log10_rate_constant_per_s": {"rev-vdW-DF2": [6.3, 8.1, 9.3], "r²SCAN+rVV10": [2.3, 4.7, 6.4], "optB88-vdW": [7.3, 8.9, 10.0], "range": [5.0, 4.2, 3.6]}, "unbound_at_this_structure_or_too_weakly_bound_for_a_rate_in": ["RPBE"]}, "in_rev-vdW-DF2": {"bonded": "B to 3 Cu; Cl to 1 Cu", "bonds_to_the_slab_Å": {"B1–Cu(s)": [2.15, 2.16, 2.27], "Cl4–Cu(s)": [2.48]}, "own_bonds_Å": {"B1–H2": 1.24, "B1–H3": 1.25, "B1–Cl4": 1.85}, "bader_charge_e": -0.39, "bader_charges_e": {"B1": 1.26, "H2": -0.52, "H3": -0.52, "Cl4": -0.62}, "work_function_eV": {"clean": 5.02, "with_it": 5.0}, "d_band_centre_of_the_bonded_atoms_when_clean_eV": -2.44, "largest_move_of_a_slab_atom_Å": 0.09, "wavenumbers_cm-1": "62 88 141 295 316 537 616 883 953 1019 2162 2214", "structure_Å": "B1 0.00 0.00 1.67; H2 -1.07 0.58 1.92; H3 -0.03 -1.22 1.91; Cl4 1.42 0.82 2.53; Cu(s) 0.12 -1.44 0.07; Cu(s) -1.19 0.83 0.07; Cu(s) 1.39 0.81 0.06"}, "run_times": ["a search for a fragment's poses with the learned potential PET-MAD (68 atoms): 100 s on 16 vCPUs (Intel Xeon).", "relaxations with a learned potential, and not DFT (68 atoms): 13 s on one shared H100.", "rev-vdW-DF2 relaxation of a slab, 3 runs (64 to 68 atoms): 33 to 185 s each on 16 vCPUs (AMD EPYC, Intel Xeon).", "rev-vdW-DF2 single point on a slab, with a search for lower electronic states, 3 runs (64 to 68 atoms): 61 to 339 s each on 16 vCPUs (AMD EPYC, Intel Xeon).", "r²SCAN+rVV10 single point on a slab, with a search for lower electronic states, 2 runs (64 to 68 atoms): 156 to 468 s each on 16 vCPUs (AMD EPYC).", "optB88-vdW single point on a slab, with a search for lower electronic states, 2 runs (64 to 68 atoms): 51 to 136 s each on 16 vCPUs (AMD EPYC, Intel Xeon).", "RPBE single point on a slab, with a search for lower electronic states, 2 runs (64 to 68 atoms): 42 to 49 s each on 16 vCPUs (AMD EPYC).", "rev-vdW-DF2 force constants of an adsorbate by finite differences in the DFT code (68 atoms): 312 s on 16 vCPUs (AMD EPYC)."]}